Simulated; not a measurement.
{"formula": "Rb3Y3PuO8", "space_group": "R-3m", "property": "band gap", "method": {"name": "HSE06, without phonons or spin–orbit coupling", "program": "dft", "known_error": "We have no test on such magnets, and in our tests on four magnetic dioxides of actinides HSE06 missed the measured gap by 0.3 eV on average."}, "notes": ["The least direct gap is taken within one spin.", "Spin–orbit coupling, which is left out, splits a partly filled f shell, and may change this gap markedly.", "Coordinates of k are in the reciprocal axes of the conventional cell.", "The remaining notes are on the crystal's structure and ground state.", "A partly filled 5f shell has several states in r²SCAN, and a calculation can end in one that is up to 0.1 eV per atom above the lowest, with another gap and another ranking of the magnetic orders.", "r²SCAN puts the filled 5f levels of plutonium too high and the empty ones too low, so the real gap may be much wider than r²SCAN's, as it was by 1.5 to 2 eV in our tests of three dioxides.", "r²SCAN can choose the wrong magnetic order, or give one to a crystal that really has none."], "caution": "The crystal's structure or ground state is in some doubt; see the notes after the results.", "values": {"band_gap_eV": 3.32, "gap_type": "indirect", "valence_top_at": "Γ", "conduction_bottom_at": "zone-boundary point k = (0.5, 0, 0.5)", "least_direct_gap_eV": 3.53, "least_direct_gap_at": "zone-boundary point k = (0.5, 0, 0.5)", "band_gap_with_spin_orbit_eV": null}, "structure": {"cell": {"a": 6.953, "c": 19.758}, "sites": [["Rb", "9d", 0.5, 0, 0.5], ["Y", "9e", 0.5, 0, 0], ["Pu", "3a", 0, 0, 0], ["O", "6c", 0, 0, 0.2765], ["O", "18h", 0.1623, 0.8377, 0.0555]], "relaxed_in": "r²SCAN", "starting_structure": "a calculated one from the Alexandria database"}, "ground_state": {"method": "r²SCAN", "program": "dft", "energy_above_hull_meV_per_atom": 29, "band_gap_eV": 1.26, "band_gap_with_spin_orbit_eV": 0.96, "magnetic_order": "ferromagnetic", "kind_of_order_is_decided_in_this_method": false}, "notes_on_the_results": {"notes": ["Both edges belong to the majority spin.", "HSE06 with spin–orbit coupling isn't set up here for magnets. The change that the coupling makes in r²SCAN would leave a gap of 3.02 eV, but what it does to this partly filled shell there needn't hold in HSE06.", "The remaining notes are on the crystal's structure and ground state.", "The ground state's moments on plutonium are the spins alone, without the orbital moments that spin–orbit coupling brings. The real moments on plutonium, and their order, may be quite different, or they may vanish.", "The magnetic order is undecided, since the lowest states are too close to rank with confidence.", "The gap depends on the order: in r²SCAN and on the same k-points, another state, with opposed spins and no net moment, has a gap that is 0.11 eV wider.", "A run with spin–orbit coupling can settle in several states, so it was started both afresh and from the saved density of a run without the coupling. The start from the density gives the values with the coupling, since it ended 60 meV per Pu atom below the fresh start, which had a gap of 1.29 eV. These starts can't rule out a still lower state. Each run that read the density was on the DFT code, and its time includes a repeat of the run that saved it."]}, "run_times": {"this_property": ["HSE06 single point with band energies, 2 runs (15 atoms, 3×3×3 k-mesh, bands at 7 k-points, spin-polarised): 5.4 to 7.5 min each on 16 vCPUs (Intel Xeon).", "PBEsol+U single point, 2 runs (15 atoms, 16 k-points, spin-polarised): 26 to 30 s each on 4 vCPUs (Intel Xeon).", "PBEsol+U search for the lowest filling of the orbitals (15 atoms, 16 k-points, spin-polarised, light settings): 92 s on 4 vCPUs (Intel Xeon).", "Together these used 3.6 vCPU-hours."]}}